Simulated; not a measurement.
{"step": "Rh(hfac)(CO)2* + H* → Rh(CO)2* + Hhfac*", "abbreviations": {"Hhfac": "hexafluoroacetylacetone (enol), C5H2O2F6", "hfac": "hexafluoroacetylacetonate, C5HO2F6"}, "face": "Rh(100)", "about": "Part of a network of reactions for the thermal atomic layer deposition of Rh on itself. The slab was cut from the crystal at rev-vdW-DF2's lattice (a = 3.811 Å), and is 7.6 Å thick, with its lowest 60% of atoms held. In rev-vdW-DF2 its surface energy is 14% above that of the lowest face that was tried, (111). In rev-vdW-DF2's tests of this slab with Cl, CO and an adatom, a finer k-mesh than the energies' moved an energy of adsorption by up to 0.01 eV (0.6%), a wider cell (where the site was the same) by 0.007 eV (0.4%), and more held layers by 0.02 eV (1.1%), where the percentages are of those energies' mean size.", "method": "Plane-wave PAW DFT in our DFT code. rev-vdW-DF2 made the structures and vibrations, from starts that learned potentials proposed, and r²SCAN+rVV10, optB88-vdW and RPBE are single points on those structures. optB88-vdW is close kin to rev-vdW-DF2, so their agreement shows little, and RPBE has no dispersion, so it binds large fragments too weakly. A star marks what is adsorbed. Each fragment is alone in its cell on a clean face, where a film that grows is crowded and rough. Energies are electronic, with no zero-point energy unless they say so. The slab is Rh125, with its lowest 75 atoms held, in a cell of 1.82 nm² by 25 Å, with a dipole correction. Its k-mesh is 2×2 shifted for structures and 3×3 shifted for energies, which are extrapolated from a Gaussian smearing of 0.2 eV. Each energy had a search for lower electronic states. rev-vdW-DF2's also tested for a magnet, and the other methods have spin only where it found one. Wavenumbers are with the slab held still, so by the reduced mass the stretch of a bond to one of its atoms is too low, by up to about half where that atom is much the lighter. Reactants and products are each at their lowest found, and apart, from runs that aren't among those timed here. For a metal complex that any cycle doses, a whole silane, H2, O2, O3 and N2O, that is only among the forms in which it lands from the gas. Atoms count as bonded within 1.22 times the sum of their covalent radii plus 0.1 Å, and hollows of different stacking aren't told apart.", "search": "The learned potential PET-MAD began 32 scans, and refined the lowest, which it also tried at 24 other places. Another learned potential climbed from 32 copies of the lowest tops. DFT tried 3 of the lowest paths, and a lower one may exist. Moves between sites and conformers are taken to be faster than the step. One calculator jumped between all these structures, which is the likely cause of any warning on its trajectory's energy.", "known_errors": ["Against 15 barriers of small molecules on Ru, Rh, Ir and NiAl, derived from measurements (three are those of functionals that match molecular beams, one of them RPBE), the mean absolute error was 0.41 eV (46% of the mean size) in rev-vdW-DF2, 0.50 (55%) in r²SCAN+rVV10, 0.35 (39%) in optB88-vdW and 0.16 (18%) in RPBE. On average rev-vdW-DF2 put the 7 from the gas 0.56 eV (77%) too low, the 5 splittings on the surface 0.29 eV (31%) too low and the 3 recombinations 0.28 eV (22%) too high. In rev-vdW-DF2, 29 differences between them of over 0.2 eV (0.87 on average) were 58% off, and 86% had the right sign. So rev-vdW-DF2 missed our pass mark (0.2 eV and 25%, with differences under 50% off and 85% right in sign). RPBE met it. Trends between faces are barely tested. No measured case had a halogen, a precursor or a large ligand, or was on Mo or a silicide.", "In all 26 whole reactions that were checked against tabulated enthalpies (of metal halides, carbonyls and RuO₄), all four methods put the way from the gaseous precursor to the film too far uphill, by a mean 1.6 to 1.9 eV a molecule (47% to 57% of the mean size). Their spread doesn't show this error, and how it's shared among the steps is unknown.", "A random 162 steps were searched again on PET-MAD alone, about three times as hard and from another seed. In rev-vdW-DF2 its top was over 0.1 eV lower (about 14% of a typical barrier) in 24, and that much higher in 11. Only 10 of the lower ones were converged saddles that lead to the products, and those were at most 0.5 eV lower.", "As a test of the program alone, VASP made r²SCAN+rVV10 single points on the same structures for 1099 steps of smaller fragments without spin. Its barriers differed from our DFT code's by a mean 0.004 eV (0.6% of their mean size), and by at most 0.03."], "outcome": "The top is a saddle that was converged on DFT's forces, with a negative curvature along its mode. DFT relaxations from its two sides gave the structures before and after it. Those could stop at 0.05 eV/Å, so either may be a shelf and no true minimum.", "top_above_the_reactants_eV": {"rev-vdW-DF2": 1.52, "r²SCAN+rVV10": 1.67, "optB88-vdW": 1.53, "RPBE": 1.47, "range": "0.20 eV, 13% of their mean size (0.15 eV without RPBE)"}, "reaction_energy_eV": {"rev-vdW-DF2": 0.09, "r²SCAN+rVV10": 0.24, "optB88-vdW": 0.1, "RPBE": -0.15, "range": "0.39 eV, 269% of their mean size (0.15 eV without RPBE)", "signs": "differ, but only by RPBE's"}, "rates": {"about": "By transition-state theory, at kT/h over the highest in free energy of the top and the two sides, with no tunnelling, diffusion or count of equivalent paths. Where two fragments meet, a constant is per site, and is to be multiplied by both coverages. The adsorbate's atoms vibrate harmonically on a rigid slab, with imaginary modes and those under 50 cm⁻¹ raised to that, which understates the entropy of what is loosely bound.", "°C": [200, 300, 400], "forward": {"rev-vdW-DF2_zero_point_change_to_the_top_eV": -0.09, "rev-vdW-DF2_prefactor_over_the_top_at_300_°C_per_s": "4.0e+13", "log10_rate_constant_per_s": {"rev-vdW-DF2": [-1.7, 1.0, 3.0], "r²SCAN+rVV10": [-3.3, -0.3, 1.8], "optB88-vdW": [-1.8, 0.9, 2.9], "RPBE": [-1.2, 1.5, 3.3], "range": [2.1, 1.8, 1.5], "range_without_RPBE": [1.6, 1.3, 1.2]}}, "backward": {"rev-vdW-DF2_zero_point_change_to_the_top_eV": -0.21, "rev-vdW-DF2_prefactor_over_the_top_at_300_°C_per_s": "2.3e+13", "log10_rate_constant_per_s": {"rev-vdW-DF2": [0.4, 2.7, 4.4], "r²SCAN+rVV10": [0.3, 2.6, 4.3], "optB88-vdW": [0.3, 2.7, 4.4], "RPBE": [-1.7, 1.0, 2.9], "range": [2.1, 1.7, 1.5], "range_without_RPBE": [0.1, 0.1, 0.1]}}}, "in_rev-vdW-DF2": {"apart": {"Rh(hfac)(CO)2*": "Rh to 4 Rh; C to 1 Rh (×4); O to 1 Rh (×2); C to 2 Rh", "H*": "H to 2 Rh", "Rh(CO)2*": "Rh to 4 Rh; C to 1 Rh (×2)", "Hhfac*": "O to 1 Rh (×2); C to 1 Rh (×2); C to 2 Rh"}, "along_the_path": {"before": {"eV_against_the_top_on_the_structures_mesh": -0.96, "parting_Rh1–O6_Å": 2.07, "forming_O6–H20_Å": 2.96, "bonded": "Rh to 4 Rh; C to 1 Rh (×4); O to 2 Rh; H to 2 Rh"}, "top": {"eV_against_the_top_on_the_structures_mesh": 0.0, "parting_Rh1–O6_Å": 2.31, "forming_O6–H20_Å": 1.38, "bonded": "Rh to 4 Rh; C to 1 Rh (×5); O to 2 Rh; H to 1 Rh"}, "after": {"eV_against_the_top_on_the_structures_mesh": -0.51, "parting_Rh1–O6_Å": 2.72, "forming_O6–H20_Å": 0.99, "bonded": "Rh to 4 Rh; C to 1 Rh (×5); O to 2 Rh"}}, "at_the_top": {"bonds_to_the_slab_Å": {"Rh1–Rh(s)": [2.67, 2.69, 2.76, 2.8], "C2–Rh(s)": [1.95], "C4–Rh(s)": [1.94], "C7–Rh(s)": [2.21], "C8–Rh(s)": [2.16], "C10–Rh(s)": [2.19], "O11–Rh(s)": [2.05, 2.26], "H20–Rh(s)": [1.79]}, "own_bonds_Å": {"Rh1–C2": 2.0, "C2–O3": 1.18, "Rh1–C4": 2.04, "C4–O5": 1.18, "Rh1–O6": 2.31, "O6–C7": 1.35, "C7–C8": 1.45, "C8–C10": 1.46, "C10–O11": 1.37, "C10–C12": 1.54, "C12–F13": 1.36, "C12–F14": 1.36, "C12–F15": 1.35, "C7–C16": 1.54, "C16–F17": 1.36, "C16–F18": 1.35, "C16–F19": 1.36}, "bader_charge_e": -1.05, "bader_charges_e": {"Rh1": 0.39, "C2": 0.83, "O3": -1.07, "C4": 0.84, "O5": -1.06, "O6": -1.02, "C7": 0.57, "C8": -0.09, "C10": 0.5, "O11": -0.96, "C12": 1.75, "F13": -0.64, "F14": -0.61, "F15": -0.64, "C16": 1.74, "F17": -0.64, "F18": -0.61, "F19": -0.64}, "work_function_eV": {"clean": 5.37, "with_it": 5.78}, "d_band_centre_of_the_bonded_atoms_when_clean_eV": -1.69, "largest_move_of_a_slab_atom_Å": 0.23, "wavenumbers_cm-1": "1150i 34 46 52 53 57 62 66 69 79 92 105 142 152 172 191 196 206 219 253 286 303 327 336 360 370 382 395 401 414 427 433 453 480 509 545 561 595 607 667 713 761 764 790 854 884 974 999 1067 1073 1086 1097 1156 1194 1201 1274 1389 1801 1821 3060", "structure_Å": "Rh1 0.00 0.00 1.97; C2 -1.42 1.41 2.07; O3 -1.83 1.88 3.07; C4 -1.33 -1.55 2.05; O5 -1.61 -2.05 3.07; O6 2.24 -0.23 2.47; C7 3.46 -0.79 2.28; C8 3.76 -2.19 2.13; H9 4.73 -2.50 2.54; C10 2.82 -3.29 1.93; O11 1.52 -2.95 1.63; C12 2.87 -4.34 3.05; F13 4.13 -4.83 3.22; F14 2.49 -3.78 4.23; F15 2.05 -5.39 2.83; C16 4.50 0.00 3.08; F17 5.78 -0.42 2.88; F18 4.25 -0.12 4.41; F19 4.46 1.33 2.80; H20 2.09 0.72 1.49; Rh(s) -1.55 -1.43 0.13; Rh(s) -1.53 1.37 0.12; Rh(s) 1.20 -1.40 0.01; Rh(s) 1.26 1.33 0.03; Rh(s) 3.96 -1.26 0.18; Rh(s) 3.82 -4.02 0.12; Rh(s) 1.15 -4.16 0.02"}}, "notes": ["Whatever has over nine atoms other than H is in a wider cell than the rest. Each energy is taken against its own cell's clean slab."], "run_times": ["a search for a fragment's poses with the learned potential PET-MAD (144 atoms): 3,567 s on 16 vCPUs (Intel Xeon).", "a search for a step's saddles with the learned potential PET-MAD (145 atoms): 5,406 s on 16 vCPUs (Intel Xeon).", "rev-vdW-DF2 search for a saddle and its ends in our DFT code, with the learned potential PET-MAD choosing the steps, 2 runs (145 atoms): 1,864 to 2,250 s each on 16 vCPUs (AMD EPYC).", "rev-vdW-DF2 relaxation of a slab in our DFT code (125 atoms): 209 s on 16 vCPUs (Intel Xeon).", "a run of our DFT code that needed more memory, 2 runs (125 to 145 atoms): 508 to 912 s each on 16 vCPUs (Intel Xeon).", "rev-vdW-DF2 single point on a slab in our DFT code, with a search for lower electronic states, 2 runs (125 to 145 atoms): 857 to 1,073 s each on 32 vCPUs (AMD EPYC, Intel Xeon).", "r²SCAN+rVV10 single point on a slab in our DFT code, with a search for lower electronic states, 2 runs (125 to 145 atoms): 454 to 561 s each on 16 vCPUs (AMD EPYC, Intel Xeon).", "optB88-vdW single point on a slab in our DFT code, with a search for lower electronic states, 2 runs (125 to 145 atoms): 151 to 538 s each on 16 vCPUs (AMD EPYC, Intel Xeon).", "RPBE single point on a slab in our DFT code, with a search for lower electronic states, 2 runs (125 to 145 atoms): 145 to 285 s each on 16 vCPUs (AMD EPYC, Intel Xeon).", "rev-vdW-DF2 single point on a slab in our DFT code, with a search for lower electronic states (125 atoms): 210 s on 16 vCPUs (Intel Xeon).", "searches for saddles and their ends with a learned potential, and not DFT (145 atoms): 11 s on one shared H100.", "rev-vdW-DF2 force constants of an adsorbate by finite differences in our DFT code, 4 runs (145 atoms): 1,329 to 2,740 s each on 16 vCPUs (AMD EPYC, Intel Xeon)."]}